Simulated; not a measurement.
{"formula": "Sr2ZrPt4Sn3", "space_group": "P-4m2", "property": "Bader charges", "method": {"name": "r²SCAN, with Bader's analysis of the density", "program": "our DFT code", "known_error": "In our tests on over 100 crystals, our DFT code's and VASP's mean charges of an element differed by 0.01 e in the median, and by about 0.3 e at most, in perchlorates, where our DFT code's match a calculation with all the electrons."}, "notes": ["Sites are numbered by element in the order of the structure's list, and are given only where an element's atoms differ by 0.05 e or more.", "A Bader charge is not an oxidation state: in a salt it's usually smaller, and in an alloy it also counts how the atoms share the space.", "Our own script averages the atoms' charges, and gives any maximum of the density on a bond between two like atoms of a non-metal or metalloid to those atoms.", "Electrons between the atoms, as in an electride, count as an atom's unless the density has a maximum there.", "The values leave out spin–orbit coupling."], "structure": {"cell": {"a": 4.596, "c": 10.978}, "sites": [["Sr", "2g", 0, 0.5, 0.264], ["Zr", "1a", 0, 0, 0], ["Pt", "1c", 0.5, 0.5, 0.5], ["Pt", "1d", 0, 0, 0.5], ["Pt", "2g", 0, 0.5, 0.8653], ["Sn", "1b", 0.5, 0.5, 0], ["Sn", "2g", 0, 0.5, 0.6245]], "relaxed_in": "r²SCAN", "starting_structure": "a calculated one from the Alexandria database"}, "values": {"mean_charges_e": {"Sr": 1.42, "Zr": 1.56, "Pt": -1.41, "Sn": 0.41}, "charges_of_unlike_sites_e": {"Pt1": -1.06, "Pt2": -1.06, "Pt3": -1.77, "Sn1": 0.21, "Sn2": 0.51}, "mean_basin_volumes_Å3": {"Sr": 19.1, "Zr": 16.6, "Pt": 28.1, "Sn": 21.6}}, "ground_state": {"method": "r²SCAN", "program": "our DFT code", "energy_above_hull_meV_per_atom": 101, "magnetic_order": "none"}, "run_times": {"this_property": ["Our DFT code, r²SCAN single point with Bader charges (10 atoms, 384 k-points): 61 s on 4 vCPUs (Intel Xeon)."]}}